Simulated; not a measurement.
{"formula": "YAlS3", "space_group": "Pnma", "property": "Seebeck coefficient against doping and temperature", "of": {"carriers": "holes"}, "method": {"name": "Boltzmann equation at a constant relaxation time, on r²SCAN's bands with spin–orbit coupling", "program": "The DFT code and BoltzTraP2 26.3.1", "known_error": "In our only tests with gaps over 1 eV in r²SCAN, on three oxides and TiCoSb, whose gaps reach 2.2 eV, it fell short of all 14 measured coefficients, typically by a third. Our checks add no k-points between the lines that a note describes, so a value can occasionally be off by several times what they show, above all where many bands cross near an edge, as in a supercell."}, "notes": ["Each mass is that of one parabolic band with as many holes and the same conductivity or Seebeck coefficient.", "The values without an axis are for grains of all orientations side by side.", "While one sign of carrier conducts, the coefficient depends on how the relaxation time changes with energy, and not on its length. The second set of values has scattering in proportion to the density of states, which in doped crystals missed measurements by more, nearly always falling short, and sometimes had the wrong sign.", "Doping only moves the Fermi level in the static crystal's bands, which is crude at 10²¹ per cm³. Phonon drag and polarons are left out, and whether the crystal can be so doped or so heated isn't calculated.", "The remaining notes are on the crystal's structure and ground state.", "The gap in r²SCAN is typically 20 to 30% too narrow, by our tests."], "caution": "The crystal's structure or ground state is in some doubt; see the notes after the results.", "values": {"net_doping_per_cm3": [1e+18, 1e+19, 1e+20, 1e+21], "seebeck_coefficient_microvolt_per_K": {"300 K": [487, 294, 136, 51], "600 K": [614, 418, 235, 97], "900 K": [687, 489, 297, 133]}, "seebeck_coefficient_with_scattering_by_density_of_states_microvolt_per_K": {"300 K": [414, 222, 70, 17], "600 K": [524, 328, 149, 37], "900 K": [593, 396, 207, 59]}, "seebeck_coefficient_by_axis_microvolt_per_K": {"a": {"300 K": [514, 322, 165, 50], "600 K": [644, 446, 258, 96], "900 K": [702, 504, 309, 131]}, "b": {"300 K": [470, 276, 116, 46], "600 K": [589, 392, 211, 87], "900 K": [663, 466, 275, 120]}, "c": {"300 K": [510, 316, 152, 59], "600 K": [636, 439, 253, 114], "900 K": [710, 513, 320, 154]}}, "conductivity_over_relaxation_time_1e18_per_ohm_m_s": {"300 K": [0.031, 0.31, 2.7, 22], "600 K": [0.026, 0.26, 2.4, 20], "900 K": [0.022, 0.22, 2.2, 18]}, "conductivity_over_relaxation_time_by_axis_1e18_per_ohm_m_s": {"a": {"300 K": [0.021, 0.21, 2.1, 24], "600 K": [0.022, 0.22, 2.2, 22], "900 K": [0.021, 0.21, 2.1, 19]}, "b": {"300 K": [0.057, 0.55, 4.2, 25], "600 K": [0.039, 0.38, 3.4, 24], "900 K": [0.03, 0.3, 2.8, 21]}, "c": {"300 K": [0.017, 0.17, 1.6, 16], "600 K": [0.016, 0.16, 1.6, 16], "900 K": [0.016, 0.16, 1.6, 15]}}, "fermi_level_below_the_valence_band_top_eV": {"300 K": [-0.08, -0.02, 0.07, 0.25], "600 K": [-0.23, -0.11, 0.02, 0.23], "900 K": [-0.41, -0.23, -0.04, 0.2]}, "conductivity_mass_in_electron_masses": {"300 K": [0.89, 0.92, 1.1, 1.3], "600 K": [1.1, 1.1, 1.2, 1.4], "900 K": [1.3, 1.3, 1.3, 1.5]}, "seebeck_mass_in_electron_masses": {"300 K": [0.95, 0.97, 1.1, 1.7], "600 K": [1.3, 1.3, 1.4, 1.7], "900 K": [1.5, 1.5, 1.5, 1.7]}, "highest_power_factor_over_relaxation_time_1e10_W_per_m_K2_s": {"300 K": 6.5, "600 K": 20, "900 K": 33}, "doping_at_that_power_factor_per_cm3": {"300 K": 5e+20, "600 K": 7e+20, "900 K": 8e+20}, "seebeck_coefficient_at_that_power_factor_microvolt_per_K": {"300 K": 76, "600 K": 117, "900 K": 145}, "with_a_coefficient_of_at_least_100_microvolt_per_K": {"highest_power_factor_over_relaxation_time_1e10_W_per_m_K2_s": {"300 K": 5.9}, "doping_at_that_power_factor_per_cm3": {"300 K": 2e+20}, "seebeck_coefficient_at_that_power_factor_microvolt_per_K": {"300 K": 100}}, "gap_of_these_bands_eV": 2.67}, "structure": {"cell": {"a": 6.794, "b": 9.048, "c": 6.255}, "sites": [["Y", "4c", 0.1012, 0.25, 0.4641], ["Al", "4a", 0, 0, 0], ["S", "4c", 0.4713, 0.25, 0.6239], ["S", "8d", 0.1841, 0.5578, 0.6836]], "relaxed_in": "r²SCAN", "starting_structure": "a calculated one from the Alexandria database"}, "ground_state": {"method": "r²SCAN", "program": "dft", "energy_above_hull_meV_per_atom": 46, "magnetic_order": "none"}, "notes_on_the_results": {"notes": ["The bands have a gap of 2.67 eV, against a gap of 2.69 eV without spin–orbit coupling.", "Within 0.3 eV of their top, the valence bands have maxima at Γ (one valley) and at Γ (one valley, 0.12 eV lower).", "The sums count the calculated bands' states within 1.2 eV of the band edges, with BoltzTraP2's limit on the Fermi function's argument (fd._FD_XMAX) set to 60. For the second set, our script finds the mean squared velocity at each energy in bins of 0.005 meV, on up to eight randomly shifted k-meshes.", "BoltzTraP2 interpolated the bands from 782 k-points that symmetry leaves distinct, and misses further points near the edges by about 1 meV. The crystal's lattice planes lie up to 9.0 Å apart, so each k-point near a band edge was put on a line of 12 across the zone, at right angles to those planes. As a check, the sums were repeated with lines of half as many, and with a Fourier series that is smoother from one line to the next, each time with other random shifts. That changes the given tables of Seebeck coefficients and conductivities by 3% or less, with a coefficient's size taken as at least 86 μV/K and at most 500.", "The highest power factor is sought among the dopings of 10¹⁷ to 10²¹ per cm³ that give the coefficient the carriers' own sign, and leave the Fermi level within 0.5 eV of the gap. At 300 K its coefficient is under 100 μV/K in size, so the carriers' own conduction of heat would leave a poor thermoelectric.", "The remaining notes are on the crystal's structure and ground state.", "Another structure of this formula, one from Alexandria in space group Ama2, lies 8 meV per atom below the crystal."]}, "run_times": {"this_property": ["r²SCAN+SOC single point with band energies, 3 runs (20 atoms, 24 k-points): from 15 s (bands at 26 k-points) to 81 s (bands at 185 k-points) on 16 vCPUs, summing to 2.8 min.", "r²SCAN+SOC single point with band energies, 2 runs (20 atoms, 24 k-points, bands at 241 k-points): 84 s to 4.9 min each on 16 vCPUs (Intel Xeon).", "BoltzTraP2, band interpolation and Boltzmann transport, 3 runs (20 atoms, 17 bands): from 19 s (782 irreducible k-points) to 20 s (669 irreducible k-points) on 4 vCPUs, summing to 59 s.", "BoltzTraP2, band interpolation and search for valleys (20 atoms, 17 bands, 306 irreducible k-points): 2 s on 4 vCPUs (Intel Xeon).", "Together these used 2.5 vCPU-hours."]}}